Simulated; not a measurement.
{"formula": "GdRh2", "space_group": "Fd-3m", "property": "relaxed structure and ground state", "method": {"name": "optB86b-vdW", "program": "VASP 6.6.1", "in_general": "The crystal is relaxed with density functional theory in VASP, a plane-wave PAW code, using optB86b-vdW, a nonlocal van der Waals functional, with spin. DFT starts from a learned potential's guess (PET-MAD or PET-OMat) where that lies near the starting structure, and from the starting structure too where the guess goes far. A few collinear magnetic orders are tried wherever a moment survives, and the relaxation keeps the starting symmetry unless such an order lowers it. All this is at 0 K, for perfectly ordered crystals, without zero-point energy, spin–orbit coupling or a Hubbard U. VASP gives the energies, forces and stresses, and our own optimiser moves the atoms and the cell, with the stress corrected for the finite cutoff."}, "caution": "Some of these results are doubtful; see the notes after them.", "values": {"volume_Å3_per_atom": 17.66, "density_g_per_cm3": 11.38, "formation_energy_eV_per_atom": -0.73, "band_gap_eV": 0.0, "magnetic_order": "ferromagnetic", "net_spin_moment_μB_per_formula_unit": 6.98, "largest_atomic_spin_moment_μB": 6.97}, "structure": {"origin_choice": 2, "cell": {"a": 7.511}, "sites": [["Gd", "8a", 0.125, 0.125, 0.125], ["Rh", "16d", 0.5, 0.5, 0.5]], "relaxed_in": "optB86b-vdW", "starting_structure": "a calculated one from the Materials Project", "before_relaxation": {"space_group": "Fd-3m", "origin_choice": 2, "cell": {"a": 7.531}, "sites": [["Gd", "8a", 0.125, 0.125, 0.125], ["Rh", "16d", 0.5, 0.5, 0.5]]}}, "notes_on_the_results": {"notes": ["Relaxed GdRh₂: space group Fd-3m, 6 atoms in the primitive cell, 17.66 Å³ per atom, 11.38 g/cm³", "Neighbours: Gd has 12 Rh at 3.11 Å and 4 Gd at 3.25 Å. Rh has 6 Rh at 2.66 Å and 6 Gd at 3.11 Å [icosahedron].", "Formation energy: −0.730 eV per atom, from hcp Gd (space group P6_3/mmc, antiferromagnetic in optB86b-vdW, unlike the real metal) and fcc Rh (space group Fm-3m).", "Magnetism: undecided, since the lowest states are too close to rank with confidence. One has opposed spins and no net moment, and the results here are for another, which is ferromagnetic, with a net moment of 6.98 μB per formula unit (μ₀M = 1.536 T). The moments within atomic spheres, whose radii are about 0.4 of each atom's shortest bond and so grow with it, are Gd 6.97, Rh −0.05 μB.", "This is the lowest state found from five collinear starts. On the structure relaxed from parallel spins, rougher runs with fewer k-points give the states these energies in meV per Gd, by the share of Gd–Gd pairs that are opposed: parallel, 0; 3/4 at 3.25 Å, +3.8; half at 3.25 Å, +4.7; 1/4 at 3.25 Å, +4.9; all at 3.25 Å, +7.1. With the full k-points, and relaxed only where that promised a gain, the best other state lies 3.5 meV per Gd higher.", "Band gap (optB86b-vdW): none, so it is a metal. The density of states at the Fermi level, averaged over about 0.1 eV, is 0.51 per eV per atom. Its spin polarisation is 3%, in favour of the minority spin."]}, "run_times": {"this_calculation": ["VASP, optB86b-vdW single point, 9 runs (spin-polarised): from 75 s (6 atoms, 4×4×4 k-mesh, light settings) to 13 min (12 atoms, 256 k-points) on 16 vCPUs (AMD EPYC), summing to 57 min.", "The learned potential PET-OMat, finite-difference Hessian to precondition DFT's relaxation (6 atoms): 12 s on 4 vCPUs (AMD EPYC).", "VASP, optB86b-vdW relaxation (6 atoms, 6×6×6 k-mesh, spin-polarised, 3 steps): 4.2 min on 16 vCPUs (AMD EPYC).", "VASP, optB86b-vdW single point with band energies (6 atoms, 8×8×8 k-mesh, bands at 45 k-points, spin-polarised): 3.1 min on 16 vCPUs (AMD EPYC).", "Together these used 17 vCPU-hours."]}}